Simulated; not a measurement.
{"series": "The ions of TiCp₂₋ₙMeₙ, in the gas", "what_changes": "the number of Cp ligands that Me replaces, n", "about": "These values are gathered from the members' own records, and the series may have further members that aren't given here. A pair of members is compared in the methods that have both. The methods disagree on it if two put it in opposite orders, each by more than any stated margin, and it's otherwise too close to tell if one is within that margin. Signs are counted likewise. A percentage is null where the mean size is within the margin. Agreement between methods doesn't show that they're right.", "quantities": [{"quantity": "the vertical ionisation energy, in eV", "methods_and_checks": ["Single points in PySCF, in a triple-zeta basis with diffuse functions (quadruple zeta for CCSD(T)), on ωB97X-D3(BJ) structures, with a shared spin–orbit shift and, unless the value is vertical, zero-point energy. A member may never have been made. The check that follows covers only the members that are marked as within it. On 24 measured vertical ionisation energies of transition metals' compounds (d⁰ and d¹⁰ halides and oxides, metallocenes and two carbonyls), ωB97M-V is off by a mean of 0.22 eV (2.3%), which passes the limit of 5% that was set beforehand, as do its trends."], "members": [{"member": "TiCp2", "ωB97M-V": 5.93, "PBE0-D3(BJ)": 5.88, "r²SCAN-D4": 5.9, "B2GP-PLYP-D3(BJ)": 5.78}, {"member": "TiCpMe", "ωB97M-V": 6.32, "PBE0-D3(BJ)": 6.27, "r²SCAN-D4": 6.23, "B2GP-PLYP-D3(BJ)": 6.29, "CCSD(T)": 6.39}, {"member": "TiMe2", "ωB97M-V": 6.82, "PBE0-D3(BJ)": 6.84, "r²SCAN-D4": 6.86, "B2GP-PLYP-D3(BJ)": 6.86, "CCSD(T)": 6.88}], "agreement": {"margin": 0.05, "all methods": {"on_each_member's_sign": {"agree": 3, "disagree": 0}, "on_each_pair's_order": {"agree": 3, "disagree": 0}}, "PBE0-D3(BJ) against ωB97M-V": {"on_each_member's_sign": {"agree": 3, "disagree": 0}, "on_each_pair's_order": {"agree": 3, "disagree": 0}, "mean_difference": -0.0267, "mean_absolute_difference_as_percent_of_the_mean_size": 0.6, "mean_absolute_difference_in_changes_between_members_as_percent_of_their_mean_size": 7.9}, "r²SCAN-D4 against ωB97M-V": {"on_each_member's_sign": {"agree": 3, "disagree": 0}, "on_each_pair's_order": {"agree": 3, "disagree": 0}, "mean_difference": -0.0267, "mean_absolute_difference_as_percent_of_the_mean_size": 0.8, "mean_absolute_difference_in_changes_between_members_as_percent_of_their_mean_size": 14.6}, "B2GP-PLYP-D3(BJ) against ωB97M-V": {"on_each_member's_sign": {"agree": 3, "disagree": 0}, "on_each_pair's_order": {"agree": 3, "disagree": 0}, "mean_difference": -0.0467, "mean_absolute_difference_as_percent_of_the_mean_size": 1.2, "mean_absolute_difference_in_changes_between_members_as_percent_of_their_mean_size": 21.3}, "CCSD(T) against ωB97M-V": {"on_each_member's_sign": {"agree": 2, "disagree": 0}, "on_each_pair's_order": {"agree": 1, "disagree": 0}, "mean_difference": 0.065, "mean_absolute_difference_as_percent_of_the_mean_size": 1.0, "mean_absolute_difference_in_changes_between_members_as_percent_of_their_mean_size": 2.0}}}, {"quantity": "the adiabatic ionisation energy, in eV", "methods_and_checks": ["Single points in PySCF, in a triple-zeta basis with diffuse functions (quadruple zeta for CCSD(T)), on ωB97X-D3(BJ) structures, with a shared spin–orbit shift and, unless the value is vertical, zero-point energy. A member may never have been made. Each ion has the lowest form that any start reached. Other isomers weren't searched for, and may lie lower. The check that follows covers only the members that are marked as within it. On 23 measured adiabatic ionisation energies of transition metals' compounds (small oxides, carbonyls, Cp compounds and three monofluorides), ωB97M-V is off by a mean of 0.22 eV (2.9%), which passes the limit of 5% that was set beforehand, as do its trends."], "members": [{"member": "TiCp2", "ωB97M-V": 5.84, "PBE0-D3(BJ)": 5.75, "r²SCAN-D4": 5.73, "B2GP-PLYP-D3(BJ)": 5.68}, {"member": "TiCpMe", "ωB97M-V": 6.21, "PBE0-D3(BJ)": 6.15, "r²SCAN-D4": 6.11, "B2GP-PLYP-D3(BJ)": 6.2, "CCSD(T)": 6.27}, {"member": "TiMe2", "ωB97M-V": 6.66, "PBE0-D3(BJ)": 6.68, "r²SCAN-D4": 6.7, "B2GP-PLYP-D3(BJ)": 6.7, "CCSD(T)": 6.72}], "agreement": {"margin": 0.05, "all methods": {"on_each_member's_sign": {"agree": 3, "disagree": 0}, "on_each_pair's_order": {"agree": 3, "disagree": 0}}, "PBE0-D3(BJ) against ωB97M-V": {"on_each_member's_sign": {"agree": 3, "disagree": 0}, "on_each_pair's_order": {"agree": 3, "disagree": 0}, "mean_difference": -0.0433, "mean_absolute_difference_as_percent_of_the_mean_size": 0.9, "mean_absolute_difference_in_changes_between_members_as_percent_of_their_mean_size": 13.4}, "r²SCAN-D4 against ωB97M-V": {"on_each_member's_sign": {"agree": 3, "disagree": 0}, "on_each_pair's_order": {"agree": 3, "disagree": 0}, "mean_difference": -0.0567, "mean_absolute_difference_as_percent_of_the_mean_size": 1.3, "mean_absolute_difference_in_changes_between_members_as_percent_of_their_mean_size": 18.3}, "B2GP-PLYP-D3(BJ) against ωB97M-V": {"on_each_member's_sign": {"agree": 3, "disagree": 0}, "on_each_pair's_order": {"agree": 3, "disagree": 0}, "mean_difference": -0.0433, "mean_absolute_difference_as_percent_of_the_mean_size": 1.1, "mean_absolute_difference_in_changes_between_members_as_percent_of_their_mean_size": 24.4}, "CCSD(T) against ωB97M-V": {"on_each_member's_sign": {"agree": 2, "disagree": 0}, "on_each_pair's_order": {"agree": 1, "disagree": 0}, "mean_difference": 0.06, "mean_absolute_difference_as_percent_of_the_mean_size": 0.9, "mean_absolute_difference_in_changes_between_members_as_percent_of_their_mean_size": 0.0}}}, {"quantity": "the adiabatic electron affinity, in eV", "methods_and_checks": ["Single points in PySCF, in a triple-zeta basis with diffuse functions (quadruple zeta for CCSD(T)), on ωB97X-D3(BJ) structures, with a shared spin–orbit shift and, unless the value is vertical, zero-point energy. A member may never have been made. Each ion has the lowest form that any start reached. Other isomers weren't searched for, and may lie lower. The check that follows covers only the members that are marked as within it. On 36 measured adiabatic electron affinities of transition metals' compounds (mostly oxides and carbonyls, with only two halides), ωB97M-V is off by a mean of 0.20 eV (9.8%), which passes the limit of 12% that was set beforehand, as do its trends."], "members": [{"member": "TiCp2", "note": "The lowest form found of TiCp2⁻ doesn't hold its electron in ωB97M-V."}, {"member": "TiCpMe", "note": "TiCpMe⁻ holds its electron so weakly that more diffuse functions might bind it markedly more. The doublet of TiCpMe⁻ lies too close to its quartet to be sure of its spin.", "ωB97M-V": 0.14, "PBE0-D3(BJ)": 0.33, "r²SCAN-D4": 0.46, "B2GP-PLYP-D3(BJ)": 0.21, "CCSD(T)": 0.25}, {"member": "TiMe2", "note": "In ωB97M-V, TiMe2⁻ is a mixture of spins (⟨S²⟩ is 1.05, against 0.75 for a pure doublet), and no energy is corrected for that.", "ωB97M-V": 0.52, "PBE0-D3(BJ)": 0.46, "r²SCAN-D4": 0.45, "B2GP-PLYP-D3(BJ)": 0.41, "CCSD(T)": 0.64}], "agreement": {"margin": 0.05, "all methods": {"on_each_member's_sign": {"agree": 2, "disagree": 0}, "on_each_pair's_order": {"agree": 0, "disagree": 0, "too_close_to_tell": 1}}, "PBE0-D3(BJ) against ωB97M-V": {"on_each_member's_sign": {"agree": 2, "disagree": 0}, "on_each_pair's_order": {"agree": 1, "disagree": 0}, "mean_difference": 0.065, "mean_absolute_difference_as_percent_of_the_mean_size": 37.9, "mean_absolute_difference_in_changes_between_members_as_percent_of_their_mean_size": 65.8}, "r²SCAN-D4 against ωB97M-V": {"on_each_member's_sign": {"agree": 2, "disagree": 0}, "on_each_pair's_order": {"agree": 0, "disagree": 0, "too_close_to_tell": 1}, "mean_difference": 0.125, "mean_absolute_difference_as_percent_of_the_mean_size": 59.1, "mean_absolute_difference_in_changes_between_members_as_percent_of_their_mean_size": 102.6}, "B2GP-PLYP-D3(BJ) against ωB97M-V": {"on_each_member's_sign": {"agree": 2, "disagree": 0}, "on_each_pair's_order": {"agree": 1, "disagree": 0}, "mean_difference": -0.02, "mean_absolute_difference_as_percent_of_the_mean_size": 27.3, "mean_absolute_difference_in_changes_between_members_as_percent_of_their_mean_size": 47.4}, "CCSD(T) against ωB97M-V": {"on_each_member's_sign": {"agree": 2, "disagree": 0}, "on_each_pair's_order": {"agree": 1, "disagree": 0}, "mean_difference": 0.115, "mean_absolute_difference_as_percent_of_the_mean_size": 34.8, "mean_absolute_difference_in_changes_between_members_as_percent_of_their_mean_size": 2.6}}}, {"quantity": "the peak of the total cross section for ionisation by electrons, in Å²", "methods_and_checks": ["The binary-encounter-Bethe (BEB) model, on PySCF's Hartree–Fock orbitals with its threshold moved to DFT's ionisation energy, or on G₀W₀'s levels from ωB97X-D3(BJ). Both have core potentials beyond Ne. On 1 measured peak cross section of a transition metal's compound, BEB on Hartree–Fock's levels is off by 0.30 Å² (2.0%), but that is too few to judge."], "members": [{"member": "TiCp2", "BEB on Hartree–Fock's levels": 25.7, "BEB on G₀W₀'s levels": 29.2}, {"member": "TiCpMe", "BEB on Hartree–Fock's levels": 18.0, "BEB on G₀W₀'s levels": 20.2}, {"member": "TiMe2", "BEB on Hartree–Fock's levels": 10.8, "BEB on G₀W₀'s levels": 12.1}], "agreement": {"BEB on G₀W₀'s levels against BEB on Hartree–Fock's levels": {"on_each_member's_sign": {"agree": 3, "disagree": 0}, "on_each_pair's_order": {"agree": 3, "disagree": 0}, "mean_difference": 2.33, "mean_absolute_difference_as_percent_of_the_mean_size": 12.8, "mean_absolute_difference_in_changes_between_members_as_percent_of_their_mean_size": 14.8}}}, {"quantity": "the mean static electronic polarisability, in Å³", "methods_and_checks": ["ωB97M-V without its VV10 term, in PySCF, with all electrons in x2c-TZVPPall and diffuse functions. The polarisability is the electronic part alone, from the dipole in small static fields. The check that follows covers only the members that are marked as within it. On 16 measured polarisabilities (of hydrides, halides, three metallocenes and OsO4), ωB97M-V is off by a mean of 0.31 Å³ (3.6%), which passes the limit of 6% that was set beforehand, as do its trends."], "members": [{"member": "TiCp2", "ωB97M-V": 19.5}, {"member": "TiCpMe", "ωB97M-V": 15.7}, {"member": "TiMe2", "ωB97M-V": 12.8}]}]}